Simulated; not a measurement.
{"property": "XPS core-level shifts at a defect", "host": "diamond", "formula": "C", "space_group": "Fd-3m", "defect": "an interstitial N", "symbol": "N_i(+1)", "charge": 1, "series": ["Core-level shifts of N in diamond"], "method": "Every value is calculated by DFT, and not measured, in the plane-wave PAW program VASP 6.6.1. The cell has 216 sites, on a lattice from r²SCAN in our DFT code, with one mean-value k-point, a cutoff of 410 eV and the PAW files C and N. The start is the lowest state of this charge in an earlier search of many sites, shapes and spins, in r²SCAN and HSE06. Its relaxation is in the meta-GGA r²SCAN, as a closed shell. That state's bonds, charges and core levels are used to choose at most three atoms, within 5.5 Å of the defect. On that structure, r²SCAN, the screened hybrid HSE06 and the GGA PBEsol give each one's binding energy as the difference of two total energies (ΔSCF), without and with a whole core hole. Its electron leaves the cell, the valence electrons relax, and the atoms and the other core electrons are held. The hole has no spin, and there is no spin–orbit coupling. Such an energy holds a constant of the PAW file, so only its shift is given, from a reference in the same supercell. Our own code aligns each cell with the perfect one by its far atoms' core levels, and takes out the potential of a charged defect's images, as Kumagai and Oba's point charges (Phys. Rev. B 89, 195205) in the crystal's calculated static permittivity. The warm-ups start from neutral atoms' density, which in a charged cell draws a harmless warning from VASP's mixer (BRMIX).", "definitions": "A positive shift is to a higher binding energy. It's that between two peaks of one sample, with one Fermi level, in the limit of few defects. A defect that moves the Fermi level also moves all the peaks together, which isn't counted. A charged defect's own potential is counted, with no screening by free carriers or by a nearby defect of the other sign. The initial-state part is from the Kohn–Sham core level in the ground state, and the screening part is the rest, which is negative where the electrons screen the hole better than at the reference. The final state is the one that an SCF with a closed shell reached, and there are no satellites, widths or intensities. Few atoms lie beside a dilute defect, so a shift doesn't show that its peak could be seen. A small v is a vacancy.", "lab_check": "This method missed its lab check, whose mark was a mean miss of 25%. On 36 shifts of a host's atom with one or two known bonds changed, r²SCAN's mean miss was 0.63 eV, or 56% of the measured shifts' mean size (59% in HSE06 and 52% in PBEsol). Of the 34 that were measured at 0.3 eV or more, it gave 33 the right sign and 1 almost no shift, but it gave the smaller shift of Si–H in silicon the wrong sign. All are lines of O, C, Si, Ge or As, so no metal's line was checked, and none was measured at a lone defect in a bulk crystal. They are of the same bond at a surface, at an interface or in a film, where its strain, screening and charge differ. Our shift was too large in 13 of the 14 where our defect was charged (mostly O–H), and too small in 15 of the 22 where it was neutral. On 6 shifts between two forms of a guest, mostly in heavily doped or implanted samples, r²SCAN's mean miss was 2.55 eV (89%), with every sign right. Most of that miss is from two shifts in SiO₂ between forms of opposite charge, which it made about 2.5 times too large.", "known_error": "In our tests in r²SCAN, a cell about twice as large moved 35 shifts at 16 charged defects by a mean 0.02 eV (1.5% of their mean size) and at most 0.08, and 12 shifts at 6 neutral ones by a mean 0.04 eV (6%) and at most 0.15, at a deep defect in silicon. A cutoff of 600 eV with harder PAW files for the light elements moved 20 shifts by a mean 0.01 eV (0.7%). Like atoms' core levels in the perfect cells differ by up to 0.04 eV, and mostly by under 0.01, so a shift of under 0.1 eV means little. Searching 47 defects again, with three times the random moves, found a state that was over 0.1 eV lower at 5 of their 154 stable charges (3%), all in oxides.", "notes": ["With one k-point, atoms that should be alike beside a deep defect in silicon can differ in their places and shifts, and the most shifted of them is the one given. This host has shown the same error."], "lines": [{"line": "N 1s", "atom": "N1", "which": "the defect's own N", "neighbours_in_r²SCAN": "3 C at 1.26 to 1.40 Å", "against": "the line of N_C(+1) in the same crystal", "note": "With the hole the far atoms feel only part of the charge that they do of a hole in the perfect crystal (64% in r²SCAN and 64% in PBEsol). So some charge may have fallen towards that hole, or another final state may lie close by, and this shift is less sure.", "shift_eV": {"r²SCAN": -3.44, "HSE06": -3.47, "PBEsol": -3.5}, "agreement_between_methods": "The three methods agree on the sign. They span 0.06 eV, or 2% of their mean size.", "parts_in_r²SCAN_eV": {"initial_state": -4.24, "screening": 0.8}, "alignment_and_images_included_in_r²SCAN_eV": 0.05, "reference_sites_in_r²SCAN": [{"neighbours": "4 C at 1.56 Å"}]}, {"line": "C 1s", "atom": "C2", "which": "the C whose bonds the defect changes most, or one of several such, which is on or near a site of its own, 1.3 Å from the nearest part of the defect", "neighbours_in_r²SCAN": "1 N at 1.26 Å and 2 C at 1.40 to 1.41 Å", "against": "the line of C in the perfect crystal", "no_value": {"r²SCAN": "With the core hole, holes spilt into the valence band."}}], "structure_in_r²SCAN": {"shape": "One N lies 0.66 Å from a 4-fold site of C, with 3 C at 1.26 to 1.40 Å. Of the host's other atoms, these have drawn apart: C–C from 1.54 to 2.16 Å and C–C from 1.54 to 2.16 Å.", "largest_force_eV_per_Å": 0.03, "triplet_above_the_closed_shell_at_this_structure_and_k_point_eV": 0.57, "nearest_and_most_shifted_atoms": {"columns": "atom, x, y and z (Å from the defect's middle), and initial-state shift (eV; C 1s and N 1s) from its own site in the perfect crystal, or for one of the defect's own atoms from its reference", "rows": ["N1 0.000 0.000 0.000 -4.24", "C2 0.005 -1.260 -0.003 +2.33", "C3 0.952 0.453 0.913 +1.77", "C4 -0.947 0.454 -0.919 +1.76", "C5 -0.949 -1.751 0.907 +1.01", "C6 0.016 1.209 1.825 +0.68", "C7 0.959 -1.749 -0.911 +1.02", "C8 -0.010 1.209 -1.829 +0.67", "C9 -1.842 1.219 -0.009 +0.54", "C10 1.847 1.219 0.004 +0.54", "C11 -0.901 2.068 0.900 +0.64", "C12 0.907 2.067 -0.905 +0.63", "C13 -1.753 -0.674 1.742 +1.08", "C14 -1.755 -0.649 -1.750 +1.25", "C15 1.761 -0.649 1.745 +1.26", "C16 1.760 -0.675 -1.747 +1.09", "C17 0.012 -2.531 1.814 +1.13", "C18 -0.007 -2.530 -1.818 +1.15"]}, "references": {"N_C(+1)": "One N lies on a 4-fold site of C, with 4 C at 1.56 Å."}, "primitive_cell_Å": ["0.0000 1.7799 -1.7799", "-1.7799 -1.7799 0.0000", "0.0000 1.7799 1.7799"], "supercell_matrix": [[-3, 0, 3], [-3, 0, -3], [-3, -6, -3]], "nearest_image_Å": 10.7}, "run_times": ["r²SCAN relaxation in VASP, with core levels and a triplet's single point, 2 runs (216 to 217 atoms): 276 to 376 s each on 16 vCPUs (AMD EPYC).", "r²SCAN relaxation of the perfect cell in VASP, with core levels and Bader charges (216 atoms): 156 s on 16 vCPUs (AMD EPYC).", "r²SCAN single point in VASP, and its Bader charges in critic2 (216 atoms): 141 s on 16 vCPUs (AMD EPYC).", "r²SCAN single points without a core hole and with each, in VASP, from a semilocal warm-up, 3 runs (216 to 217 atoms): 201 to 236 s each on 16 vCPUs (AMD EPYC, Intel Xeon).", "HSE06 single point without a core hole, in VASP, from a semilocal warm-up, 3 runs (216 to 217 atoms): 332 to 394 s each on 16 vCPUs (AMD EPYC).", "HSE06 single point with a core hole, in VASP, from a semilocal warm-up, 3 runs (216 to 217 atoms): 304 to 319 s each on 16 vCPUs (AMD EPYC, Intel Xeon).", "PBEsol single points without a core hole and with each, in VASP, from a semilocal warm-up, 3 runs (216 to 217 atoms): 139 to 228 s each on 16 vCPUs (AMD EPYC, Intel Xeon).", "PBEsol single point without a core hole, in VASP, from a semilocal warm-up (216 atoms): 80 s on 16 vCPUs (AMD EPYC)."]}